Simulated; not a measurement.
{"formula": "YInGe", "space_group": "Cmcm", "property": "band gap", "method": {"name": "HSE06, without phonons or spin–orbit coupling", "program": "dft", "known_error": "In our tests HSE06 closed several narrow gaps, of up to 0.3 eV, and an optical one of 0.75 eV. A zero can also be false where the real crystal has a lower symmetry."}, "structure": {"cell": {"a": 4.347, "b": 10.574, "c": 6.001}, "sites": [["Y", "4c", 0, 0.3155, 0.25], ["In", "4a", 0, 0, 0], ["Ge", "4c", 0, 0.6229, 0.25]], "relaxed_in": "r²SCAN", "starting_structure": "a calculated one from the Alexandria database"}, "values": {"band_gap_eV": 0.0, "band_gap_with_spin_orbit_eV": null}, "ground_state": {"method": "r²SCAN", "program": "dft", "energy_above_hull_meV_per_atom": 62, "band_gap_eV": 0.0, "magnetic_order": "none"}, "notes_on_the_results": {"notes": ["HSE06 with spin–orbit coupling wasn't run, since so plain a metal would have no gap with it either."]}, "run_times": {"this_property": ["HSE06 single point with band energies (6 atoms, 144 k-points, bands at 12 k-points): 19 s on 16 vCPUs (AMD EPYC)."]}}